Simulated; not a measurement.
{"film": "amorphous In₂O₃ (in cells of 150 atoms)", "defect": "one added H", "series": "Added H atoms in amorphous In₂O₃ (in cells of 150 atoms), from site to site", "method": "Plane-wave PAW DFT in our DFT code, at the one k-point (¼, ¼, ¼) and at the film's own fixed lattice. r²SCAN found the structures, with the middle of a smooth cutoff at 330 eV in the searches and then at 540 eV. HSE06, DD-PBE0 and HISS are single points at those structures, at 510 eV. DD-PBE0 has 1/ε∞ = 0.238 of exact exchange, by the film's calculated ε∞, and HISS is a double range-separated hybrid. An even number of electrons was relaxed without spin, and then tested for a lower magnetic state in r²SCAN, but in the hybrids only at saddles with a narrow gap. \"HSE06, relaxed\" is no single point, but has each structure converged again in HSE06. At each charge DFT relaxed starting structures about the site, and for a full shell that stayed there a learned potential proposed more. The lowest form at the site was taken, which needn't be the lowest in the cell. Where hops were searched, it then settled, step by step, into any lower minimum that it reaches with its electrons kept, either over less than 0.2 eV or, if that minimum is no hop away, by a way no higher than its lowest hop. Values are for the settled form unless they say otherwise. H was searched throughout one sphere, of radius 3.5 Å about an O, so its forms lie at different places. At +1 it's a hydroxyl. At −1 it was searched as H⁻ on metal, and separately as a hydroxyl beside two electrons that metals trap within 4.2 Å of the H, and a level takes the lower of those in each method unless it says otherwise. That second search mostly began by drawing two metals together as the O between them made way, or by making room for a lone pair on any Sn, Sb or Ge. It had no learned potential, hops or settling, so how fast its form arises is unknown, and charge 0 wasn't started from it. A formation energy has the Fermi level at the conduction edge, counts O from ½O₂ and H from ½H₂ at rest, and has Kumagai and Oba's correction for a charge's images. A level (q/q′) is the Fermi level at which those charges tie. Levels are counted from the same method's conduction edge in the perfect cell, with its atoms at rest, so a negative one is in the gap and a positive one in the band. That edge is at Γ, from a 2×2×2 mesh. Electrons that spread over more than a quarter of the atoms are the band's, and give no value. Atoms' shares and charges, lengths and harmonic wavenumbers are r²SCAN's. A free energy adds the ideal gas and three modes for each atom that comes or goes, and no other change in the film's vibrations or edges. To see whether the glass itself had relaxed, each full shell's form was undone, with any missing O put back in the best of up to 25 holes. A form one hop away wasn't, and may include such a gain. It's the end of one of the lowest few hops, and others may end lower. A metal counts as bonded to O and to H within 2.65 and 2.45 Å for In. A bond to O is broken or made if it passes that by 0.15 Å on both sides. Coordinates are in Å from the O, the vacant site, the H or the middle of two H.", "film's_making": "The film is modelled by 6 cubic and periodic cells of 150 atoms, with no surface and no hydrogen of their own. They're fully oxidised (In at +3), so no cation dopes them, and they have no carriers. A learned potential cooled each from a melt, at 30 K/ps from 1,900 to 700 K, at no pressure. 6 more of this film's cells were dropped for beginning to crystallise. r²SCAN relaxed the cells to zero pressure, though a cube keeps a shear stress, mostly of 1 to 2 GPa, and aged them: it put a vacancy (neutral, and +2) or a proton at each O, or a hydride beside each metal atom, relaxed, undid that and relaxed again, and kept forms that were over 0.04 eV lower with no O–O or metal–metal bond. A wider search can still find lower ones. A sputtered or ALD film isn't made so, and its structure may differ.", "known_errors": "A random sample of defects was repeated, across some tens of amorphous oxides of In or Sn with various other cations. At the same structures, 34 r²SCAN levels differed in VASP by 0.03 eV, and 70 formation energies by 0.05 (root mean squares; 2 and 4% of the gap). From each method's conduction edge, 136 levels lay on average 0.53 eV higher in r²SCAN than in the RPA with G₀W₀'s edge, and 0.38 higher in HSE06 (20 and 14% of G₀W₀'s gap). DD-PBE0's and HISS's differed from the RPA's by 2 and 4% of it (root mean squares), though their gaps are 19 and 23% wider. None of those was a one-electron level, or that of a hydroxyl's own search. At 16 sites in ten oxides with other cations than In, Ga and Zn, about 50% more starts were added to r²SCAN's search for a hydroxyl at −1. Fourteen kept their energy within 0.05 eV. One came out 0.09 eV higher, and one 0.74 lower, which lowers its level by about a third of r²SCAN's gap. The following tests are of the same methods in amorphous In–Ga–Zn oxides. At 34 sites r²SCAN's search was repeated with twice the effort and another seed. Of their 60 forms, 49 kept their energy within 0.05 eV. Seven came out lower, by up to 0.4 eV (about 30% of r²SCAN's gap), and four higher, by up to 0.75. Forms in five compositions were relaxed again in cells eight times as large, in r²SCAN at the lower cutoff and with no new search. Some bare vacancies then gave their electrons to the band, and fell by 0.4 to 1.5 eV (30% of r²SCAN's gap or more), so the small cell can hold forms that a film wouldn't. They were all three neutral ones whose filled level lay within 0.3 eV of the conduction edge, three of 13 from there to 0.7, and seven of nine at +1 within 0.6, but none of 13 deeper forms. With electrons kept at the defect, 39 levels moved by 0.05 eV (root mean square; 4% of that gap), and 81 formation energies by 0.06, but 20 others, in which more than five atoms move over 0.5 Å, by 0.18 (15%). Those tests were made before the hydroxyl was searched at −1. With about twice the starts its energy stayed within 0.05 eV at 17 of 24 sites, fell at six, by up to 0.3 eV (about 25% of r²SCAN's gap), and rose at one, by 0.4. A site then also starts from the whole cell's other minima, which lowered about one in eight, by a median of 0.3 eV and up to 1.2. Others may be missed by as much. In cells eight times as large, 20 forms with two electrons trapped beside one H were relaxed again too. Five of the nine whose filled level lay over r²SCAN's conduction edge or within 0.3 eV of it gave them to the band, but none of 11 deeper ones. With their electrons kept, their levels moved by 0.05 eV (root mean square; 3% of r²SCAN's gap). With the hydroxyl, 13 r²SCAN levels differed in VASP by 0.02 eV (2% of the gap), and 11 lay on average 0.57 eV over the RPA's, HSE06's 0.36 over, DD-PBE0's 0.04 under and HISS's 0.06 over (19, 12, 1 and 2% of G₀W₀'s gap). The correction for images puts its whole charge at the H, which by a model of two point charges lowers its level by about 0.02 eV.", "lab_check": "Nothing that this method gives for defects in this film has been checked against measurements. Against six measured amorphous oxides with Sn or Mg, HSE06's gaps were on average 31% too narrow, and HISS's and DD-PBE0's 12 and 15% off (root mean squares). What follows is of the same method in oxides of In, Ga and Zn alone. We found no measured thermodynamic level or formation energy of this defect in an amorphous film, so those and their trends with composition are unchecked. r²SCAN and HSE06 make H a shallow donor in crystalline ZnO, In₂O₃ and β-Ga₂O₃, as H or muonium is observed to be, while DD-PBE0 and HISS put its (+1/−1) level 0.3 eV under β-Ga₂O₃'s conduction edge. In dense amorphous InGaZnO₄ each method makes the lowest H⁺ stabler than the lowest H⁻ up to the conduction edge, in all eight cells, and in HSE06 no neutral atom was stable at any of 58 sites, as measured carriers and muons imply. A hydroxyl beside two trapped electrons, which was searched after that check, is stabler than the cell's lowest H⁺ at the edge in one of them in DD-PBE0 and HISS, and in none in r²SCAN or HSE06. With no bar set, H⁻'s filled level there (at the 50 or so sites where it stood out from the valence band) was on average 27% shallower in HSE06 than a measured state that grows with H but may be OH's, and 3 to 6% deeper in HISS and DD-PBE0. Five of hydrogen's harmonic wavenumbers in crystalline ZnO and In₂O₃ were 5.3% from measured ones in r²SCAN (root mean square, with the stretches' anharmonicity taken out), which just misses our bar of 5%. HSE06's gap of amorphous InGaZnO₄ is 21% under measured ones, and DD-PBE0's and HISS's are 8 to 9% over.", "cell": {"atoms": "In60 O90", "side_Å": 12.49, "film's_density_g/cm³": 7.01}, "site": "cell 1, site 76, an O that was chosen at random, apart from its cell's others", "cell's_gap_eV": {"r²SCAN": 0.83, "HSE06": 1.78, "DD-PBE0": 2.35, "HISS": 2.74, "HSE06, relaxed": 1.85}, "calculated_static_permittivity_in_the_correction": 16.6, "charges": [{"charge": "+1", "starting_structures": "53, of which 21 went to another place or bonding", "hydrogen_is": "a hydroxyl", "hydrogen": [{"nearest_O_Å": 1.002, "next_O_Å": 1.55, "between_those_O_Å": 2.53, "nearest_O's_metals": "In at 2.18 Å (7 O), In at 2.36 Å (6 O), In at 2.38 Å (6 O)", "Bader_charge_e": 0.61}], "from_the_chosen_site_Å": 1.32, "film's_change": {"furthest_move": "O by 1.95 Å", "move_over_0.5_Å": "5 O and 1 In", "bonds_broken": "8 In–O", "bonds_made": "7 In–O"}, "atoms_within_3.5_Å_xyz": "H 0.00 0.00 0.00; O -0.99 0.17 0.00; O 1.39 -0.68 -0.01; O 0.57 2.42 -0.46; In 0.01 -2.49 0.75; O -0.24 -1.24 2.39; In 1.67 -0.37 2.12; O -0.19 -0.31 -2.76; In 2.42 1.18 -0.72; In -2.18 -0.40 1.73; In -1.89 -1.35 -1.59; In -1.31 2.46 0.47; O -0.21 -2.66 -1.26; In 1.45 -1.60 -2.02; In -0.42 1.85 -2.35; O 2.77 1.31 1.42; O -3.36 -0.56 -0.15", "H's_wavenumbers_cm⁻¹": [2928, 1155, 1110], "formation_energy_eV": {"r²SCAN": -1.47, "HSE06": -1.51, "DD-PBE0": -1.24, "HISS": -1.3, "HSE06, relaxed": -1.46}, "of_which_the_images'_correction_in_r²SCAN_eV": 0.06}, {"charge": "0", "searched_without": "any start from the hydroxyl beside trapped electrons, which with one electron may be a form too, and the lowest", "starting_structures": "2, of which 1 trapped their charge elsewhere in the film and 1 gave electrons to the conduction band", "no_form": "r²SCAN found none here, and the hybrids weren't tried."}, {"charge": "−1", "searched_as": "H⁻ on metal", "starting_structures": "45, of which 2 went to another place or bonding and 18 gave electrons to the conduction band", "hydrogen_is": "H on metal", "hydrogen": [{"nearest_O_Å": 2.429, "its_metals": "In at 1.92 Å (5 O), In at 1.98 Å (5 O), In at 2.34 Å (5 O)", "Bader_charge_e": -0.49}], "from_the_chosen_site_Å": 2.54, "film's_change": {"furthest_move": "O by 0.56 Å", "move_over_0.5_Å": "2 O", "bonds_broken": "5 In–O", "bonds_made": "2 In–O"}, "atoms_within_3.5_Å_xyz": "H 0.00 0.00 0.00; In -0.63 1.68 -0.69; In -1.58 -0.98 0.69; In 2.00 -1.04 0.62; O 0.23 -2.15 1.11; O -2.21 1.02 0.72; O 1.83 -1.20 -1.45; O 1.22 1.75 -1.73; O 0.63 2.55 0.93; O 1.65 0.25 2.23; O -1.37 0.68 -2.38; In -0.54 1.58 2.46; O -1.08 -0.39 2.81; O -2.35 -1.68 -1.16; O 3.32 0.61 0.12", "H's_wavenumbers_cm⁻¹": [1386, 1121, 600], "highest_filled_Kohn–Sham_level_with_over_8%_on_H,_where_near_or_over_the_valence_edge_eV": {"r²SCAN": -0.76, "HSE06": -1.51, "DD-PBE0": -2.08, "HISS": -2.33, "HSE06, relaxed": -1.59}, "formation_energy_eV": {"r²SCAN": 1.44, "HSE06": 1.27, "DD-PBE0": 1.02, "HISS": 0.76, "HSE06, relaxed": 1.24}, "of_which_the_images'_correction_in_r²SCAN_eV": 0.07, "to_add_for_a_free_energy_eV": {"for its H, against 0.05 bar of H₂": {"100 °C": 0.31}}}, {"charge": "−1", "searched_as": "a hydroxyl beside two trapped electrons", "starting_structures": "95, of which 66 gave electrons to the conduction band, 3 trapped their charge elsewhere in the film and 6 went to another place or bonding", "hydrogen_is": "a hydroxyl", "hydrogen": [{"nearest_O_Å": 0.994, "next_O_Å": 1.63, "between_those_O_Å": 2.48, "nearest_O's_metals": "In at 2.12 Å (6 O), In at 2.13 Å (6 O), In at 2.31 Å (6 O)", "Bader_charge_e": 0.61}], "trapped_electrons": {"of_the_highest_filled_level": "In with 3 O has 17% (and gains 0.58 e), In with 4 O has 11% (and gains 0.37 e)", "closest_of_those_metals": "In–In at 2.73 Å, against 3.38 in the perfect film"}, "from_the_chosen_site_Å": 1.49, "film's_change": {"furthest_move": "O by 2.92 Å", "move_over_0.5_Å": "4 O and 2 In", "bonds_broken": "9 In–O", "bonds_made": "6 In–O"}, "atoms_within_3.5_Å_xyz": "H 0.00 0.00 0.00; O -0.44 0.37 0.81; O 1.39 -0.69 -0.48; In 1.44 -0.68 1.65; O 0.64 2.32 -0.78; In -1.24 2.25 0.25; O -1.95 1.17 -1.41; In -2.10 -0.60 1.70; O -0.27 -1.81 2.20; In 2.49 1.03 -1.03; In -0.27 1.52 -2.61; In -1.80 -1.56 -1.98; O -0.12 -0.67 -3.05; O 2.75 1.03 1.13; O -2.80 -1.49 -0.13; O -0.24 -2.94 -1.28; In 1.53 -1.91 -2.14; O 1.09 0.70 3.24", "H's_wavenumbers_cm⁻¹": [3102, 1079, 920], "trapped_electrons'_Kohn–Sham_level_eV": {"r²SCAN": 0.16, "HSE06": -0.27, "DD-PBE0": -0.83, "HISS": -0.72, "HSE06, relaxed": -0.49}, "formation_energy_eV": {"r²SCAN": 0.31, "HSE06": 0.14, "DD-PBE0": -0.12, "HISS": -0.08, "HSE06, relaxed": 0.08}, "of_which_the_images'_correction_in_r²SCAN_eV": 0.09, "relaxed_at_+1,_in_r²SCAN_at_the_lower_cutoff": {"over_the_form_given_at_+1_eV": 0.21, "film's_furthest_atom_from_its_first_place_Å": 1.94}}], "level_(+1/−1)_from_the_conduction_edge_eV": {"r²SCAN": 0.89, "HSE06": 0.82, "DD-PBE0": 0.56, "HISS": 0.61, "HSE06, relaxed": 0.77}, "that_level_with_each_form_at_−1_eV": {"searched as H⁻ on metal": {"r²SCAN": 1.45, "HSE06": 1.39, "DD-PBE0": 1.13, "HISS": 1.03, "HSE06, relaxed": 1.35}, "searched as a hydroxyl beside two trapped electrons": {"r²SCAN": 0.89, "HSE06": 0.82, "DD-PBE0": 0.56, "HISS": 0.61, "HSE06, relaxed": 0.77}}, "stable_charge_at_the_conduction_edge,_before_any_hop": {"r²SCAN": "+1", "HSE06": "+1", "DD-PBE0": "+1", "HISS": "+1", "HSE06, relaxed": "+1"}, "those_methods_agree_on_it": true, "notes": ["At charge +1, the film doesn't go back once the defect is undone, but in r²SCAN stays 0.61 eV over where it began.", "In the second form at −1, in r²SCAN and HSE06, the highest filled level lies over the conduction edge or within 0.3 eV of it, so in a larger cell the band may take its electrons.", "In the second form at −1, the film doesn't go back once the defect is undone, but in r²SCAN stays 0.24 eV over where it began."], "note_on_the_runs": "A run of rough relaxations has up to four, with the time of all and the steps of the longest.", "run_times": ["rough r²SCAN relaxations of a search, in our DFT code, 59 runs (150 to 151 atoms): 38 to 1,267 s each on 4 vCPUs (AMD EPYC, Intel Xeon).", "relaxations with a learned potential, and not DFT, 2 runs (151 atoms): 3 to 6 s each on one shared H100.", "r²SCAN relaxation and single point, in our DFT code, 7 runs (150 to 151 atoms): 166 to 491 s each on 8 vCPUs (AMD EPYC, Intel Xeon).", "single points in HSE06, DD-PBE0, HISS, with the search for lower states, in our DFT code, 4 runs (150 to 151 atoms): 35 to 57 s each on one H100.", "HSE06 relaxation and single point, in our DFT code, 4 runs (150 to 151 atoms): 19 to 29 s each on one H100.", "r²SCAN force constants by finite differences, in our DFT code, 3 runs (151 atoms): 326 to 612 s each on 8 vCPUs (AMD EPYC, Intel Xeon).", "the molecule H₂ in each method, in our DFT code (2 atoms): 105 s on 8 vCPUs (AMD EPYC).", "single points in r²SCAN, HSE06, DD-PBE0, HISS, with the search for lower states, in our DFT code (150 atoms): 1,943 s on 32 vCPUs (AMD EPYC).", "single points in HSE06, with the search for lower states, in our DFT code (150 atoms): 764 s on 32 vCPUs (AMD EPYC)."]}